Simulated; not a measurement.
{"film": "Ir", "face": "Ir(111)", "precursor": "Ir(acac)(CO)2", "co_reactants": ["H2O"], "abbreviations": {"Hacac": "acetylacetone (enol), C5H8O2", "acac": "acetylacetonate, C5H7O2"}, "about": "A calculated cycle of thermal atomic layer deposition (ALD), in growth on one face of the film itself, so it says nothing of nucleation on another material. Its values are calculated, and use a measurement only where they say so. The precursor and the process may never have been tried, and volatility wasn't calculated. * marks an adsorbed species, (g) a gas and (s) a solid. Formulas show which atoms are joined, and no multiple bonds.", "caveat": "In rev-vdW-DF2's tests of this slab with Cl, CO and an adatom, a finer k-mesh than the energies' moved an energy of adsorption by up to 0.02 eV (1.0%), a wider cell (where the site was the same) by 0.05 eV (2.3%), and more held layers by 0.06 eV (2.9%), where the percentages are of those energies' mean size.", "series": ["Thermal ALD on Ir(111) with H2O, in which the metal's precursor changes", "Thermal ALD on Ir(111) from Ir(acac)(CO)2, in which the co-reactant changes", "Thermal ALD from Ir(acac)(CO)2 and H2O, in which the film or its face changes"], "conditions": "Ir(acac)(CO)2 at 10 Pa for 2 s, then H2O at 100 Pa for 10 s, each followed by 5 s in vacuum.", "method": {"slab": "The slab was cut from the crystal at rev-vdW-DF2's lattice (a = 3.859 Å), and is 11.1 Å thick, with its lowest 67% of atoms held.", "dft": "Plane-wave PAW DFT in our DFT code. Each adsorbed fragment and each step was calculated alone on a slab about 11 to 14 Å wide. Learned potentials proposed poses and paths, and rev-vdW-DF2 gave the structures and the adsorbates' harmonic vibrations. r²SCAN+rVV10, optB88-vdW and RPBE are single points on those. optB88-vdW is close kin to rev-vdW-DF2, so their agreement shows little. RPBE has no dispersion, and can leave a molecule unbound on those structures, which acts as a false barrier to its landing, so its kinetics means little for bulky precursors.", "network": "The steps were listed by rule: the loss of each ligand, the scissions of small fragments, chosen transfers of H and of ligands, and the ways to volatile products. A step outside that list may be faster. A metal complex or silane that any of our cycles doses is taken only in the pose in which it lands, even where a step makes it on the face. Some have a form that is lower by 0.2 to about 2 eV, so such a step can be far too slow. A larger ligand breaks down only by the one or two routes that a rough search with the learned potential PET-MAD found easiest, and takes H in one order. That choice matters: for one Ru precursor, adding other cycles' carbon fragments cut the growth 7 to 600 times, and the precursor's own deposition thousands of times.", "rates": "Harmonic transition-state theory, on the adsorbates' own modes less a saddle's lowest, with those under 50 cm⁻¹ raised to that, and ideal gases with their full entropy. There's no tunnelling, and equivalent paths count once. Diffusion and a molecule's landing in its adsorbed state are assumed to have no barrier. An atom joins or leaves a solid, with no barrier, as a bare adatom. On a flat face a lone one usually lies well above the solid, so the last ligand may leave more easily at a real step or island. A metal atom can also do so with one of the face's O, as at a kink, and in a further run with one halogen. Either can give etching, which may or may not be real. Where DFT's layers of a compound film's own elements, or of Al or Zn, gather into islands, atoms also pass straight between those and the solids, which can speed etching as well as growth, though a step's values are a lone adatom's. Other atoms first have to leave theirs.", "simulation": "Our own mean-field rate equations, with 15 sites a nm² and nothing fitted to measurements, ran from the clean face for up to 100 cycles. Residues can go on building up for thousands, so even a growth that isn't marked as still changing may later fall, or stop. By-products never return, one with a metal, Si or B but no C or H leaves no faster than its vapour pressure in that functional allows (where it isn't also a reactant, and the calculated solids and 100 Pa of O2 can make it up; RPBE's is often many powers of ten above the others', and can give false etching), and the face keeps its structure. In a cycle, residues stay on top and block the face, and a solid that their chemical potentials favour is only noted. The precursor was also run by itself, on the steps that all its cycles on this face share, and once more with its metal's carbides, nitrides, oxides and phosphides free to grow and one atomic layer of the film within reach. Any carbon of its own can also become graphite, with no barrier, in a third such run, and in no other. In those three its own O, and its N except on a nitride, are crowded as its other fragments are. No other solid has a surface of its own, so the model can miss the growth of an oxide that ends a real window. The cycles ended sooner only where they repeated exactly, or were very slow to integrate. Any others are marked as still changing if their deposit varied by over 5% plus 0.005 atoms a nm² in the last 30, unless they swing. A swing's mean can depend on the time steps. Bare foreign adatoms that are under 1e-20 a site name no solid, unless the face also holds islands of them, or bare carbon chains.", "crowding": "A fragment's binding weakens as in DFT's layers of it, or of one with the same two or more atoms other than H, and steeply beyond the densest, which a small cell can make too sharp for a large ligand. Any other, and NH3, is raised by the layer's spreading pressure times its van der Waals footprint, and if it's volatile by at most its binding. Any attraction in DFT's layers is left out, unless single atoms gather into islands. A gas with a calculated vapour pressure counts as volatile above 1e-4 Pa, a sharp switch that can itself start or stop the growth. Only this cycle's own layers lend their curves, so another cycle on this face may crowd the same fragment differently. A molecule that may lie on top of the layer takes almost no room, so one that evaporates slowly can pile up past a layer. A metal complex's saddle is raised as its reactants are, and any other by the mean of its two sides. There are no hydrogen bonds between unlike species, so NH3 and H2O are hindered too much. In 5678 of our rev-vdW-DF2 calculations of a fragment or a saddle in a layer of another, made after this rule was chosen, the mean rise was 0.52 eV, and 0.80 eV by this rule, whose mean error was 0.50 eV (77% of the rises' mean size). 40% of those layers were of O, CO, Cl or F, and 75% on pure metals. A full layer can jam, since a step's products need their whole size in it, which can give a false lack of growth. Growth can be very sensitive to those sizes: making one residue 7% smaller cut one cycle's a hundredfold, and giving fragments that differ only in H their own sizes, in place of one, moved some onsets by over 200 K, in several functionals alike. The model also assumes that H crowds only H, that bare metal atoms crowd only each other, that a co-reactant's own O, N, halogen, Si, B, Al or Zn species crowd only each other (but for O beside a halide or oxide precursor), and that all the rest crowd each other. In DFT's layers those groups do crowd each other. The assumption stands in for a real layer's defects and for reactions on top of it, so the groups' amounts can add up to more than a real face holds. One further run has a single group. Where a layer was calculated in two cells, and its lone fragment binds more strongly in the wider one than in the narrower, that gain is left out, as is any smaller repulsion."}, "checks_against_measurements": ["This model missed our pass mark against published processes (70% of each outcome right, and temperatures within 50 K, better than guessing their median and 75% in order). So did an earlier version, whose cases guided its changes. It ran at its own doses, on flat faces, and is fitted to no case, but wasn't built blind to any. Growth counted, self-limited or not, at any temperature that the paper tried, unless one foreign solid stayed favoured. The figures are rev-vdW-DF2's. Its new cases are too few for a pass. Of 6 processes that grew the metal, it grew it in 3, but all of those are just old cases with one more dose. In 6 that grew an oxide or a nitride, it grew no metal, but nothing else either. For 7 precursors, its temperatures of decomposition were a mean 219 K from the published ones (42% of the absolute temperature; +162 K with its sign), or 120 K (23%; +40 K) if their carbon can become graphite, against 85 K for guessing their median. Many of the published ones are only upper bounds, and one is disputed. On the old cases, which are no test of the changes, it grew the metal in 19 of the 24 that did (RPBE in 4, and rev-vdW-DF2 in 2 if every adsorbate crowds every other), and wrongly in 3 of the 11 that didn't. It was off by 78 K (16%; +58 K) in 18 lowest reported temperatures of growth, against 47 K for guessing, and by 267 K (50%; +255 K) in 8 of decomposition, or 126 K (24%; +37 K) with graphite, against 86 K. Temperatures outside 50 to 650 °C count as those ends, and without graphite 9 of the 15 precursors didn't decompose below 650 °C. Most of the processes that grew the metal burn the ligands of Ru, Rh or Ir, and none confirms the model's growth from a chloride, or of a silicide or an aluminide.", "Against the tabulated enthalpies of 26 whole reactions of 12 precursors (halides, carbonyls and RuO₄), for each molecule of precursor, the mean absolute error was 1.57 eV (47% of the mean size) in rev-vdW-DF2, 1.59 (47%) in r²SCAN+rVV10, 1.94 (57%) in optB88-vdW and 1.76 (52%) in RPBE. Every one was too far uphill in every method, so the methods' spread doesn't show this error. VASP repeated three of them in all but RPBE, and was a further 0.05 to 0.36 eV uphill (2% to 13% of the error). In rev-vdW-DF2, 93 differences between them of over 0.3 eV (5.1 on average) were 15% off, and 95% had the right sign. So rev-vdW-DF2 missed our pass mark (0.5 eV and 15%). For 3 that burn two precursors' ligands, the mean absolute error was 5.53 eV (8.9% of the mean size) in rev-vdW-DF2, 4.46 (7.1%) in r²SCAN+rVV10, 5.67 (9.1%) in optB88-vdW and 4.88 (7.8%) in RPBE. So rev-vdW-DF2 missed our pass mark (the same).", "Against 15 barriers of small molecules on Ru, Rh, Ir and NiAl, derived from measurements (three are those of functionals that match molecular beams, one of them RPBE), the mean absolute error was 0.41 eV (46% of the mean size) in rev-vdW-DF2, 0.50 (55%) in r²SCAN+rVV10, 0.35 (39%) in optB88-vdW and 0.16 (18%) in RPBE. On average rev-vdW-DF2 put the 7 from the gas 0.56 eV (77%) too low, the 5 splittings on the surface 0.29 eV (31%) too low and the 3 recombinations 0.28 eV (22%) too high. In rev-vdW-DF2, 29 differences between them of over 0.2 eV (0.87 on average) were 58% off, and 86% had the right sign. So rev-vdW-DF2 missed our pass mark (0.2 eV and 25%, with differences under 50% off and 85% right in sign). RPBE met it. Trends between faces are barely tested. No measured case had a halogen, a precursor or a large ligand, or was on Mo or a silicide.", "Against 9 binding energies of H, O and small molecules on Ru, Rh and Ir, derived from measurements, the mean absolute error was 0.33 eV (29% of the mean size) in rev-vdW-DF2, 0.49 (43%) in r²SCAN+rVV10, 0.33 (29%) in optB88-vdW and 0.29 (25%) in RPBE. In rev-vdW-DF2, all of them were too strong. RPBE's error is mostly that of NH₃ and two alkanes, which it binds too weakly or not at all. In rev-vdW-DF2, 7 differences between them of over 0.2 eV (0.61 on average) were 25% off, and 100% had the right sign. So rev-vdW-DF2 missed our pass mark (0.2 eV and 25%, with differences under 50% off and 85% right in sign). Trends between faces are barely tested. No measured case had a halogen, a precursor or a large ligand, or was on Mo or a compound."], "this_network": {"fragments": 52, "steps": {"with a saddle": 80, "with an estimated top": 2}, "layers": 11}, "how_steps_are_given": "Each functional's list is the reaction energy and the barrier (electronic, in eV), and log10 of the rate constant per second at 200, 300 and 400 °C. All are for the bare face, and count from reactants that lie apart, so crowding changes them. A rate is the constant times each reactant's coverage, and a landing's is for one site at its dose's pressure. The bonds and the prefactor are rev-vdW-DF2's, and the prefactor goes with the electronic barrier at 300 °C. The lists of fastest steps rank only scissions, chosen transfers and desorption, and not additions or most other reverse steps, which may be faster.", "cycle": {"simulation": "rev-vdW-DF2's at 275 °C", "outcome": "self-limited growth", "its last cycle's balance for each Ir atom, to two figures, without traces but with side reactions, which an endless supply of gas can make huge": "Ir(acac)(CO)2(g) + 7.9 H2O(g) → Ir(s) + 5 CO2(g) + 2 CO(g) + 11 H2(g)", "route": "One closed route along that cycle's net flows, for one unit of Ir. Others run beside it, so its net reaction needn't be the balance.", "net": {"reaction": "Ir(acac)(CO)2(g) + 10 H2O(g) → Ir(s) + 7 CO2(g) + 27/2 H2(g)", "electronic energy, and free energy at 200, 300 and 400 °C with each gas at 1 bar, in eV": {"rev-vdW-DF2": [4.14, -3.14, -4.15, -5.2], "r²SCAN+rVV10": [5.27, -2.02, -3.03, -4.07], "optB88-vdW": [3.79, -3.5, -4.5, -5.55], "RPBE": [3.76, -3.53, -4.54, -5.58]}, "agreement": "The functionals agree on the sign at 300 °C, where they differ by up to 1.51 eV, or 37% of its mean size.", "by_other_methods": {"about": "Enthalpy at 298 K, partly from measurement. The gases and the solid's free atoms are in each method, in Gaussians, with rev-vdW-DF2's vibrations. The atoms condense by their elements' measured enthalpies of sublimation (CRC Handbook, 2000), and a compound forms from its elements in rev-vdW-DF2. It has no spin–orbit coupling, whose lowering of a heavy atom would put deposition further downhill. No rate or simulation uses it. Against the tabulated enthalpies of 12 reductions of gaseous halides and oxides by H₂, the mean absolute error was 0.46 eV (20% of the mean size) in ωB97M-V, 0.55 (23%) in ωB97M(2) and 0.35 (15%) in CCSD(T). So ωB97M-V missed our pass mark (0.5 eV and 15%). On the 26 reactions by which the slabs' methods were checked, the mean absolute error was 0.72 eV (21% of the mean size) in ωB97M-V, 0.85 (25%) in ωB97M(2) and 0.32 (9.4%) in CCSD(T). On the 3 that burn ligands, the mean absolute error was 1.68 eV (2.7% of the mean size) in ωB97M-V, 1.68 (2.7%) in ωB97M(2) and 0.32 (2.1%) in CCSD(T) (on the 1 that gave a value). No scored case had Rh or Ir.", "enthalpy_at_25_°C_eV": {"CCSD(T)": 3.94, "ωB97M-V": 3.66, "ωB97M(2)": 3.96}}}, "doses": [{"dose": "Ir(acac)(CO)2", "sum": "Ir(acac)(CO)2(g) + 3 O* → Ir(s) + CH3C(C)O* + 3 CO2(g) + 3/2 H2(g) + CH*", "steps": [{"step": "Ir(acac)(CO)2(g) → Ir(acac)(CO)2*", "rev-vdW-DF2": [-2.99, 0.0, 3.6, 3.6, 3.6], "r²SCAN+rVV10": [-3.57, 0.0, 3.6, 3.6, 3.6], "optB88-vdW": [-3.0, 0.0, 3.6, 3.6, 3.6], "RPBE": [-0.96, 0.0, 3.6, 3.6, 3.6]}, {"step": "Ir(acac)(CO)2* → Ir(acac)(CO)* + CO*", "rev-vdW-DF2": [-0.07, 0.42, 7.6, 8.3, 8.8], "r²SCAN+rVV10": [-0.07, 0.35, 8.3, 8.9, 9.4], "optB88-vdW": [-0.08, 0.45, 7.3, 8.1, 8.6], "RPBE": [-0.33, 0.79, 3.7, 5.1, 6.1], "bonds_at_the_saddle": "Ir–C 2.91 Å", "log10_prefactor": 12.0}, {"step": "Ir(acac)(CO)* → Ir(CO)* + acac*", "rev-vdW-DF2": [0.37, 0.75, 4.7, 6.1, 7.0], "r²SCAN+rVV10": [0.31, 0.64, 6.0, 7.1, 7.8], "optB88-vdW": [0.47, 0.78, 4.4, 5.8, 6.8], "RPBE": [0.86, 1.25, -0.5, 1.7, 3.3], "bonds_at_the_saddle": "Ir–O 2.97 Å", "log10_prefactor": 12.7}, {"step": "acac* → CH3C(O)CC(CH3)O* + H*", "rev-vdW-DF2": [-0.39, 0.5, 9.4, 10.2, 10.7], "r²SCAN+rVV10": [-0.48, 0.52, 9.2, 10.0, 10.5], "optB88-vdW": [-0.36, 0.51, 9.2, 10.0, 10.6], "RPBE": [-0.46, 0.32, 11.2, 11.7, 12.0], "bonds_at_the_saddle": "C–H 1.48 Å", "log10_prefactor": 14.5}, {"step": "CH3C(O)CC(CH3)O* → CH3C(C)O* + CH3CO*", "rev-vdW-DF2": [-0.19, 0.73, 5.0, 6.3, 7.1], "r²SCAN+rVV10": [-0.17, 0.74, 4.9, 6.2, 7.1], "optB88-vdW": [-0.17, 0.83, 4.0, 5.4, 6.4], "RPBE": [-0.48, 0.88, 3.5, 5.0, 6.0], "bonds_at_the_saddle": "C–C 1.90 Å", "log10_prefactor": 12.7}, {"step": "CH3CO* → CH2CO* + H*", "rev-vdW-DF2": [0.23, 0.95, 3.2, 4.7, 5.8], "r²SCAN+rVV10": [0.11, 0.88, 3.9, 5.4, 6.4], "optB88-vdW": [0.33, 1.08, 1.8, 3.5, 4.8], "RPBE": [0.49, 1.19, 0.6, 2.6, 4.0], "bonds_at_the_saddle": "C–H 1.48 Å", "log10_prefactor": 13.1}, {"step": "CH2CO* → CHCO* + H*", "rev-vdW-DF2": [-0.23, 0.38, 10.8, 11.3, 11.7], "r²SCAN+rVV10": [-0.17, 0.45, 10.1, 10.7, 11.2], "optB88-vdW": [-0.22, 0.42, 10.3, 10.9, 11.4], "RPBE": [-0.35, 0.26, 12.1, 12.4, 12.6], "bonds_at_the_saddle": "C–H 1.43 Å", "log10_prefactor": 14.7}, {"step": "CHCO* → CO* + CH*", "rev-vdW-DF2": [-1.31, 0.41, 9.4, 10.1, 10.6], "r²SCAN+rVV10": [-1.49, 0.37, 9.9, 10.5, 10.9], "optB88-vdW": [-1.3, 0.44, 9.2, 9.9, 10.4], "RPBE": [-1.37, 0.39, 9.6, 10.3, 10.8], "bonds_at_the_saddle": "C–C 1.66 Å", "log10_prefactor": 13.7}, {"step": "Ir(CO)* → Ir* + CO*", "rev-vdW-DF2": [0.11, 0.48, 7.4, 8.2, 8.8], "r²SCAN+rVV10": [0.08, 0.45, 7.6, 8.4, 9.0], "optB88-vdW": [0.12, 0.52, 6.9, 7.9, 8.5], "RPBE": [0.26, 0.73, 4.7, 6.0, 7.0], "bonds_at_the_saddle": "Ir–C 2.27 Å", "log10_prefactor": 12.4}, {"step": "CO* + O* → CO2*", "times": "3", "rev-vdW-DF2": [0.8, 1.28, -0.9, 1.5, 3.2], "r²SCAN+rVV10": [0.99, 1.42, -2.3, 0.4, 2.2], "optB88-vdW": [0.75, 1.3, -1.0, 1.4, 3.0], "RPBE": [0.36, 1.35, -1.5, 1.0, 2.7], "bonds_at_the_saddle": "O–C 1.76 Å", "log10_prefactor": 12.8}, {"step": "CO2* → CO2(g)", "times": "3", "rev-vdW-DF2": [0.17, 0.17, 12.3, 12.5, 12.6], "r²SCAN+rVV10": [0.26, 0.26, 11.4, 11.7, 11.9], "optB88-vdW": [0.22, 0.22, 11.8, 12.0, 12.2], "RPBE": [-0.1, 0.0, 13.0, 13.1, 13.1], "log10_prefactor": 14.0}, {"step": "2 H* → H2*", "times": "3/2", "rev-vdW-DF2": [0.96, 1.01, 4.0, 6.0, 7.3], "r²SCAN+rVV10": [1.18, 1.19, 2.2, 4.4, 6.0], "optB88-vdW": [0.88, 0.95, 4.7, 6.5, 7.8], "RPBE": [0.77, 0.93, 4.9, 6.7, 7.9], "bonds_at_the_saddle": "H–H 0.76 Å", "log10_prefactor": 14.9}, {"step": "H2* → H2(g)", "times": "3/2", "rev-vdW-DF2": [0.05, 0.05, 11.1, 11.0, 11.0], "r²SCAN+rVV10": [0.06, 0.06, 11.0, 10.9, 10.9], "optB88-vdW": [0.06, 0.06, 11.0, 10.9, 10.9], "RPBE": [-0.02, 0.0, 11.8, 11.6, 11.5], "log10_prefactor": 11.4}, {"step": "Ir* → Ir(s)", "reaction_energy_eV": {"rev-vdW-DF2": -1.83, "r²SCAN+rVV10": -1.93, "optB88-vdW": -1.73, "RPBE": -1.72}}]}, {"dose": "H2O", "sum": "CH3C(C)O* + 10 H2O(g) + CH* → 4 CO2(g) + 12 H2(g) + 3 O*", "steps": [{"step": "CH3C(C)O* → CH3CO* + C*", "rev-vdW-DF2": [-0.16, 0.63, 5.1, 6.3, 7.0], "r²SCAN+rVV10": [-0.36, 0.52, 6.3, 7.2, 7.8], "optB88-vdW": [-0.11, 0.71, 4.3, 5.6, 6.5], "RPBE": [0.12, 0.95, 1.7, 3.4, 4.6], "bonds_at_the_saddle": "C–C 1.96 Å", "log10_prefactor": 11.8}, {"step": "CH3CO* → CH2CO* + H*", "values": "as above"}, {"step": "CH2CO* → CHCO* + H*", "values": "as above"}, {"step": "CHCO* → CO* + CH*", "values": "as above"}, {"step": "H2O(g) → H2O*", "times": "10", "rev-vdW-DF2": [-0.53, 0.0, 5.3, 5.2, 5.2], "r²SCAN+rVV10": [-0.7, 0.0, 5.3, 5.2, 5.2], "optB88-vdW": [-0.52, 0.0, 5.3, 5.2, 5.2], "RPBE": [-0.08, 0.0, 3.5, 3.5, 3.6]}, {"step": "H2O* → OH* + H*", "times": "10", "rev-vdW-DF2": [0.23, 0.79, 5.2, 6.3, 7.1], "r²SCAN+rVV10": [0.18, 0.86, 4.5, 5.7, 6.6], "optB88-vdW": [0.23, 0.81, 5.0, 6.2, 7.0], "RPBE": [0.38, 0.87, 4.4, 5.7, 6.6], "bonds_at_the_saddle": "O–H 1.48 Å", "log10_prefactor": 13.3}, {"step": "CH* + OH* → CHOH*", "times": "2", "rev-vdW-DF2": [0.32, 0.92, 3.3, 5.1, 6.3], "r²SCAN+rVV10": [0.46, 1.02, 2.3, 4.2, 5.5], "optB88-vdW": [0.25, 0.87, 3.8, 5.5, 6.6], "RPBE": [0.06, 0.84, 4.1, 5.7, 6.8], "bonds_at_the_saddle": "C–O 2.06 Å", "log10_prefactor": 13.1}, {"step": "CHOH* → HCO* + H*", "times": "2", "rev-vdW-DF2": [-0.3, 0.39, 10.2, 10.6, 11.0], "r²SCAN+rVV10": [-0.4, 0.44, 9.7, 10.2, 10.6], "optB88-vdW": [-0.29, 0.4, 10.1, 10.6, 10.9], "RPBE": [-0.14, 0.45, 9.6, 10.1, 10.5], "bonds_at_the_saddle": "O–H 1.40 Å", "log10_prefactor": 14.1}, {"step": "HCO* → CO* + H*", "times": "2", "rev-vdW-DF2": [-1.07, 0.51, 8.8, 9.6, 10.2], "r²SCAN+rVV10": [-1.16, 0.61, 7.7, 8.8, 9.5], "optB88-vdW": [-1.07, 0.5, 8.9, 9.7, 10.3], "RPBE": [-1.24, 0.36, 10.4, 10.9, 11.3], "bonds_at_the_saddle": "C–H 1.18 Å", "log10_prefactor": 14.1}, {"step": "OH* + C* → COH*", "rev-vdW-DF2": [-0.81, 0.9, 3.6, 5.3, 6.5], "r²SCAN+rVV10": [-0.68, 1.03, 2.3, 4.2, 5.5], "optB88-vdW": [-0.81, 0.89, 3.7, 5.4, 6.6], "RPBE": [-1.01, 0.8, 4.7, 6.2, 7.2], "bonds_at_the_saddle": "C–O 2.12 Å", "log10_prefactor": 13.2}, {"step": "COH* → CO* + H*", "rev-vdW-DF2": [-0.7, 1.08, 2.9, 4.6, 5.8], "r²SCAN+rVV10": [-0.79, 1.15, 2.1, 4.0, 5.3], "optB88-vdW": [-0.8, 1.11, 2.5, 4.3, 5.6], "RPBE": [-0.86, 1.13, 2.3, 4.1, 5.4], "bonds_at_the_saddle": "O–H 1.33 Å", "log10_prefactor": 14.1}, {"step": "OH* → H* + O*", "times": "7", "rev-vdW-DF2": [-0.26, 0.92, 4.7, 6.2, 7.2], "r²SCAN+rVV10": [-0.29, 1.03, 3.5, 5.2, 6.4], "optB88-vdW": [-0.25, 0.96, 4.4, 5.9, 7.0], "RPBE": [-0.2, 0.97, 4.2, 5.8, 6.8], "bonds_at_the_saddle": "O–H 1.43 Å", "log10_prefactor": 14.3}, {"step": "CO* + O* → CO2*", "times": "4", "values": "as above"}, {"step": "CO2* → CO2(g)", "times": "4", "values": "as above"}, {"step": "2 H* → H2*", "times": "12", "values": "as above"}, {"step": "H2* → H2(g)", "times": "12", "values": "as above"}]}]}, "competing_reactions": {"fastest_steps_of_each_reactant_and_ligand": {"Ir(acac)(CO)2*": [{"step": "Ir(acac)(CO)2* → Ir(acac)(CO)* + CO*", "values": "as above"}, {"step": "Ir(acac)(CO)2* → Ir(CH3C(O)CC(CH3)O)(CO)2* + H*", "rev-vdW-DF2": [-0.22, 1.02, 3.0, 4.6, 5.7], "r²SCAN+rVV10": [-0.32, 0.99, 3.4, 4.9, 6.0], "optB88-vdW": [-0.03, 1.22, 0.9, 2.8, 4.2], "RPBE": [0.31, 1.53, -2.5, 0.1, 1.9], "bonds_at_the_saddle": "C–H 1.48 Å", "log10_prefactor": 13.6}, {"step": "Ir(acac)(CO)2* → Ir(CO)2* + acac*", "note": "Its top is the highest of several saddles.", "rev-vdW-DF2": [0.35, 1.16, 0.5, 2.6, 4.1], "r²SCAN+rVV10": [0.35, 1.17, 0.5, 2.6, 4.0], "optB88-vdW": [0.43, 1.21, 0.0, 2.2, 3.7], "RPBE": [0.48, 1.47, -2.7, -0.1, 1.8], "bonds_at_the_saddle": "Ir–O 2.51 Å", "log10_prefactor": 12.8}, {"step": "Ir(acac)(CO)2* → Ir(acac)(CO)2(g)", "rev-vdW-DF2": [2.99, 2.99, -12.9, -7.4, -3.6], "r²SCAN+rVV10": [3.57, 3.57, -19.0, -12.5, -7.9], "optB88-vdW": [3.0, 3.0, -13.0, -7.5, -3.7], "RPBE": [0.96, 0.96, 8.7, 10.4, 11.5], "log10_prefactor": 18.9}], "H2O*": [{"step": "H2O* → H2O(g)", "rev-vdW-DF2": [0.53, 0.53, 10.0, 10.8, 11.3], "r²SCAN+rVV10": [0.7, 0.7, 8.2, 9.3, 10.1], "optB88-vdW": [0.52, 0.52, 10.1, 10.9, 11.4], "RPBE": [0.08, 0.08, 13.0, 13.1, 13.1], "log10_prefactor": 15.5}, {"step": "acac* + H2O* → Hacac* + OH*", "rev-vdW-DF2": [0.34, 0.34, 8.0, 8.7, 9.2], "r²SCAN+rVV10": [0.3, 0.3, 8.5, 9.1, 9.5], "optB88-vdW": [0.35, 0.35, 7.9, 8.6, 9.1], "RPBE": [0.52, 0.52, 6.1, 7.1, 7.8], "bonds_at_the_saddle": "O–H 1.35 Å, O–H 1.13 Å", "log10_prefactor": 11.7}, {"step": "H2O* + O* → 2 OH*", "rev-vdW-DF2": [0.49, 0.49, 6.8, 7.7, 8.4], "r²SCAN+rVV10": [0.47, 0.47, 7.0, 7.9, 8.5], "optB88-vdW": [0.48, 0.48, 6.8, 7.8, 8.4], "RPBE": [0.58, 0.58, 5.8, 6.9, 7.7], "bonds_at_the_saddle": "O–H 1.23 Å, H–O 1.20 Å", "log10_prefactor": 12.0}], "acac*": [{"step": "acac* → CH3C(O)CC(CH3)O* + H*", "values": "as above"}, {"step": "acac* → CH3C(CH)O* + CH3CO*", "rev-vdW-DF2": [-0.71, 0.39, 9.1, 9.8, 10.3], "r²SCAN+rVV10": [-0.8, 0.41, 9.0, 9.7, 10.2], "optB88-vdW": [-0.7, 0.37, 9.3, 10.0, 10.4], "RPBE": [-0.94, 0.36, 9.5, 10.1, 10.6], "bonds_at_the_saddle": "C–C 2.10 Å", "log10_prefactor": 13.2}, {"step": "acac* + H2O* → Hacac* + OH*", "values": "as above"}], "CO*": [{"step": "CO* → CO(g)", "rev-vdW-DF2": [2.18, 2.18, -6.5, -2.7, 0.0], "r²SCAN+rVV10": [2.43, 2.43, -9.2, -4.8, -1.8], "optB88-vdW": [2.13, 2.13, -6.0, -2.3, 0.4], "RPBE": [1.8, 1.8, -2.5, 0.7, 2.9], "log10_prefactor": 16.5}, {"step": "CO* → C* + O*", "rev-vdW-DF2": [1.25, 3.12, -20.5, -14.8, -10.8], "r²SCAN+rVV10": [1.18, 3.24, -21.8, -15.9, -11.8], "optB88-vdW": [1.36, 3.23, -21.7, -15.8, -11.7], "RPBE": [1.66, 3.49, -24.5, -18.1, -13.6], "bonds_at_the_saddle": "C–O 1.82 Å", "log10_prefactor": 12.6}]}, "the_precursor_alone": {"about": "One dose and purge of the precursor on the clean face at 400 °C, in rev-vdW-DF2's simulation.", "gases_given_off_less_taken_up_per_nm2": {"CO(g)": 46, "H2(g)": 26, "C2H2(g)": 14, "Ir(acac)(CO)2(g)": -12, "CH2CO(g)": 0.66}, "left_on_each_nm2": {"C*": 3.1, "CH*": 1.4, "C2*": 0.85, "CHC*": 0.3}, "one_of_its_routes": "Ir(acac)(CO)2(g) → Ir(s) + 3/2 C2H2(g) + 4 CO(g) + 2 H2(g)", "steps": [{"step": "Ir(acac)(CO)2(g) → Ir(acac)(CO)2*", "values": "as above"}, {"step": "Ir(acac)(CO)2* → Ir(acac)(CO)* + CO*", "values": "as above"}, {"step": "Ir(acac)(CO)* → Ir(acac)* + CO*", "rev-vdW-DF2": [-0.04, 0.33, 8.7, 9.2, 9.6], "r²SCAN+rVV10": [-0.18, 0.22, 9.8, 10.1, 10.4], "optB88-vdW": [0.06, 0.34, 8.5, 9.1, 9.5], "RPBE": [0.39, 0.83, 3.3, 4.8, 5.9], "bonds_at_the_saddle": "Ir–C 2.63 Å", "log10_prefactor": 12.1}, {"step": "Ir(acac)* → Ir(CH3C(O)CC(CH3)O)* + H*", "rev-vdW-DF2": [-0.18, 0.9, 5.1, 6.5, 7.6], "r²SCAN+rVV10": [-0.25, 0.91, 4.9, 6.4, 7.5], "optB88-vdW": [-0.1, 0.95, 4.4, 6.0, 7.2], "RPBE": [0.08, 1.09, 3.0, 4.9, 6.1], "bonds_at_the_saddle": "C–H 1.50 Å", "log10_prefactor": 14.4}, {"step": "Ir(CH3C(O)CC(CH3)O)* → Ir* + CH3C(O)CC(CH3)O*", "rev-vdW-DF2": [0.32, 0.93, 3.7, 5.5, 6.7], "r²SCAN+rVV10": [0.33, 0.97, 3.3, 5.1, 6.4], "optB88-vdW": [0.27, 0.83, 4.8, 6.3, 7.4], "RPBE": [0.18, 0.78, 5.3, 6.7, 7.8], "bonds_at_the_saddle": "Ir–O 2.68 Å", "log10_prefactor": 13.6}, {"step": "CH3C(O)CC(CH3)O* → CH3C(C)O* + CH3CO*", "values": "as above"}, {"step": "CH3C(C)O* → CH3CO* + C*", "values": "as above"}, {"step": "CH3CO* → CH2CO* + H*", "times": "2", "values": "as above"}, {"step": "CH2CO* → CHCO* + H*", "times": "2", "values": "as above"}, {"step": "CHCO* → CO* + CH*", "times": "2", "values": "as above"}, {"step": "CO* → CO(g)", "times": "4", "values": "as above"}, {"step": "C* + H* → CH*", "rev-vdW-DF2": [-0.47, 0.63, 6.5, 7.6, 8.4], "r²SCAN+rVV10": [-0.37, 0.68, 6.0, 7.2, 8.1], "optB88-vdW": [-0.5, 0.66, 6.2, 7.3, 8.2], "RPBE": [-0.54, 0.62, 6.6, 7.7, 8.5], "bonds_at_the_saddle": "C–H 1.53 Å", "log10_prefactor": 13.2}, {"step": "2 CH* → C2H2*", "times": "3/2", "rev-vdW-DF2": [0.63, 1.26, -0.6, 1.8, 3.5], "r²SCAN+rVV10": [0.71, 1.31, -1.2, 1.3, 3.0], "optB88-vdW": [0.56, 1.23, -0.3, 2.0, 3.6], "RPBE": [0.58, 1.23, -0.3, 2.0, 3.6], "bonds_at_the_saddle": "C–C 2.33 Å", "log10_prefactor": 12.9}, {"step": "C2H2* → C2H2(g)", "times": "3/2", "rev-vdW-DF2": [3.06, 3.06, -14.7, -9.2, -5.3], "r²SCAN+rVV10": [3.38, 3.38, -18.1, -12.0, -7.7], "optB88-vdW": [2.89, 2.89, -13.0, -7.7, -4.0], "RPBE": [2.31, 2.31, -6.8, -2.6, 0.3], "log10_prefactor": 17.7}, {"step": "2 H* → H2*", "times": "2", "values": "as above"}, {"step": "H2* → H2(g)", "times": "2", "values": "as above"}, {"step": "Ir* → Ir(s)", "values": "as above"}]}, "by_thermodynamics": {"about": "Each reactant's most favourable overall reaction by itself or with the film, whatever its rate, among the calculated solids and this network's gases, by rev-vdW-DF2's free energy at 300 °C.", "Ir(acac)(CO)2": {"reaction": "Ir(acac)(CO)2(g) → Ir(s) + 13/4 C(s) + 2 CO2(g) + 7/4 CH4(g)", "electronic energy, and free energy at 200, 300 and 400 °C with each gas at 1 bar, in eV": {"rev-vdW-DF2": [-2.57, -4.21, -4.52, -4.82], "r²SCAN+rVV10": [-2.59, -4.23, -4.54, -4.84], "optB88-vdW": [-2.44, -4.08, -4.39, -4.69], "RPBE": [-2.17, -3.81, -4.12, -4.43]}, "agreement": "The functionals agree on the sign at 300 °C, where they differ by up to 0.42 eV, or 10% of its mean size."}, "H2O": "none"}, "decomposition_in_the_gas": {"method": "Single points in Gaussian bases in our DFT code, on PBE0-D3(BJ) structures, for the single steps that a search with the learned potential OrbMol-v2 found likeliest. Saddles have transition-state theory's rates, and bonds that break without one a ceiling, from rejoining at every collision. The rates are for 10 Pa of the vapour in 100 Pa of N2, and are forward ones alone, so less is lost where the products rejoin. Surfaces, chains and routes of several steps aren't counted, and can be far faster. Against 5 measured rates of silanes' and aluminium alkyls' eliminations at high pressure, the rates were off by a mean factor of 18.1 in ωB97M-V, 19.8 in PBE0-D3(BJ) and 86.0 in r²SCAN-D4. As free-energy barriers, in ωB97M-V, 8 differences between them of over 0.2 eV (0.68 on average) were 29% off, and 100% had the right sign. So ωB97M-V missed our pass mark (tenfold, with differences under 50% off and 85% right in sign). No transition metal's rate was checked, nor the slowing at low pressure. These rates aren't in the simulation.", "Ir(acac)(CO)2": {"fastest_at_400_°C": "Ir(acac)(CO)2 → Ir(acac)(CO) + CO", "log10 of a ceiling on the calculated channels' forward rate per second at 200, 300 and 400 °C": {"ωB97M-V": [-11.7, -6.4, -2.7], "PBE0-D3(BJ)": [-14.8, -9.0, -5.0], "r²SCAN-D4": [-15.8, -9.8, -5.7], "ωB97M(2)": [-13.8, -8.1, -4.2], "CCSD(T)": [-12.9, -7.4, -3.6]}}, "H2O": {"fastest_at_400_°C": "H2O → OH + H", "log10 of a ceiling on the calculated channels' forward rate per second at 200, 300 and 400 °C": {"ωB97M-V": [-45.4, -36.0, -29.4], "PBE0-D3(BJ)": [-44.1, -35.0, -28.5], "r²SCAN-D4": [-44.1, -34.9, -28.5], "ωB97M(2)": [-45.7, -36.3, -29.6], "CCSD(T)": [-45.7, -36.3, -29.6]}}}}, "simulated_growth": {"about": "Simulated every 25 °C. Growth is the metal's atoms a nm² in the last cycle, and counts from 0.15. It's unlimited, as in chemical vapour deposition, if it's over 30 or if a dose of the precursor by itself still deposits over a quarter as much after 200 to 1,900 s of it, on the shared steps, which lack any traps or routes that this cycle's add. That deposit may then still be changing, by tenfold or more. What one reactant deposits otherwise is named at about that share, and etching is a net loss of the metal. Such rates assume an endless supply of gas. Self-limited growth needn't be saturated, since the cycle may clear the residues that stop a reactant by itself. A window is where growth is self-limited, the metal's share of the deposit is within 9 at.% of the film's, the precursor doesn't go on depositing with its residues, and no foreign solid is named. One is named only if it's favoured at the end of every dose (in unlimited growth, of the precursor's), among the elements and the incomplete set of compounds, nearly all binary, that were calculated. The face also has to hold over one atom a nm² of each of its foreign elements, even if only in whole ligands, so a solid may be favoured within a window too. Of several, the one that gains most for each of its atoms is named, though another may be more stable. All four functionals put every checked deposition from a halide, a carbonyl or RuO4 too far uphill, by about half of its enthalpy's mean size, so a lack of growth, or etching, may be false even where they agree.", "doubt": "The precursor's carbon has no sink in the model's main runs, so any that stays shuts the face, and limits the growth by assumption. A lack of deposition by the precursor alone, or a window's upper end, is therefore no sign that it's stable. In the other limit, if its carbon can also become graphite with no barrier, which may be too easy, the precursor alone first goes on depositing at 175 °C in rev-vdW-DF2. Only bare C atoms and chains become graphite, so any other fragments can jam the face, and delay that by over 100 K. Whether rev-vdW-DF2 has a window rests on which adsorbates are assumed to crowd each other.", "rev-vdW-DF2": {"outcomes": {"50 to 125 °C": "no growth of Ir, with solid C favoured", "150 to 225 °C": "self-limited growth, with solid C favoured", "250 to 300 °C": "self-limited growth", "325 to 650 °C": "unlimited growth, with solid C favoured"}, "°C": [100, 150, 200, 250, 300, 350, 400], "Ir in a cycle": [0.016, 0.4, 2.2, 3.4, 3.7, 4.9, 12], "Ir from the precursor alone, with no sink for its carbon": [0, 0.015, 0, 0.018, 0.36, 2.4, 8.9], "Ir from the precursor alone, if its residues can form solids, and its carbon graphite, with no barrier": [0, 0.11, 1.5, 22, 220, 1600, 8200], "C left in broken ligands by its first dose": [6.7, 5.9, 7.4, 13, 13, 8.8, 6.8], "at_125_°C_where_the_cycles_give_no_growth": {"left_on_each_nm2": {"CH*": 4.2, "O*": 3.8, "CH3C(C)O*": 1.9, "CH3C*": 1.2}, "most_limiting_step": "CH* + OH* → CHOH*, in the dose and purge of H2O. Its barrier on the bare face is 0.92 eV. Made ten times faster both ways, it raises the growth a few cycles later from 0.1 to 0.45, the most of 24 tried that pile up no residue. Over the last 20 of 200 more cycles the mean growth is 0.51 with that haste, and 0.1 without."}}, "r²SCAN+rVV10": {"outcomes": {"50 to 125 °C": "no growth of Ir, with solid C favoured", "150 to 200 °C": "self-limited growth, with solid C favoured", "225 to 350 °C": "self-limited growth", "375 to 650 °C": "unlimited growth, with solid C favoured"}, "°C": [100, 150, 200, 250, 300, 350, 400], "Ir in a cycle": [0.024, 0.48, 1.7, 3.2, 3.4, 4.2, 11], "Ir from the precursor alone, with no sink for its carbon": [0, 0.0058, 0, 0, 0.11, 0.95, 7.5], "Ir from the precursor alone, if its residues can form solids, and its carbon graphite, with no barrier": [0, 0.021, 0.37, 4.4, 47, 370, 2200], "earlier_cycles_that_did_grow_where_the_last_doesn't,_if_ten_or_more": {"125 °C": 21}, "C left in broken ligands by its first dose": [7.5, 6.3, 5.0, 8.2, 10, 9.7, 8.7], "at_125_°C_where_the_cycles_give_no_growth": {"left_on_each_nm2": {"O*": 4.0, "CH*": 3.8, "CH3C*": 3.3, "H*": 1.4}}}, "optB88-vdW": {"outcomes": {"50 to 100 °C": "no growth of Ir, with solid C favoured", "125 to 200 °C": "self-limited growth, with solid C favoured", "225 to 325 °C": "self-limited growth", "350 to 650 °C": "unlimited growth, with solid C favoured"}, "°C": [100, 150, 200, 250, 300, 350, 400], "Ir in a cycle": [0.041, 0.69, 2.8, 3.6, 3.8, 4.5, 9.9], "Ir from the precursor alone, with no sink for its carbon": [0, 0.008, 0, 0.0073, 0.21, 1.9, 8.3], "Ir from the precursor alone, if its residues can form solids, and its carbon graphite, with no barrier": [0, 0.12, 2.1, 33, 340, 2400, 12000], "C left in broken ligands by its first dose": [7.3, 6.3, 11, 16, 16, 12, 5.7], "at_100_°C_where_the_cycles_give_no_growth": {"left_on_each_nm2": {"O*": 3.9, "CH3C(C)O*": 3.9, "CO*": 1.4, "CH*": 0.63}}}, "RPBE": {"outcomes": {"50 to 350 °C": "no growth of Ir, with solid C favoured", "375 to 425 °C": "no growth of Ir", "450 to 650 °C": "self-limited growth"}, "°C": [100, 150, 200, 250, 300, 350, 400], "Ir in a cycle": [0, 0, 0, 0, 0.0094, 0.033, 0.091], "Ir from the precursor alone, with no sink for its carbon": [0, 0, 0, 0, 0, 0, 0], "Ir from the precursor alone, if its residues can form solids, and its carbon graphite, with no barrier": [0, 0.0072, 0.036, 0.32, 0.53, 0.47, 0.38], "C left in broken ligands by its first dose": [0, 0.23, 0.91, 0.76, 0.98, 0.93, 0.73], "at_400_°C_where_the_cycles_give_no_growth": {"left_on_each_nm2": {"C*": 0.88, "O*": 0.15}, "most_limiting_step": "H2O* → OH* + H*, in the dose and purge of H2O. Its barrier on the bare face is 0.87 eV. Made ten times faster both ways, it raises the growth a few cycles later from 0.091 to 0.31, the most of 18 tried that pile up no residue. Over the last 20 of 200 more cycles the mean growth is 0.31 with that haste, and 0.091 without."}}, "rev-vdW-DF2, if every adsorbate crowds every other": {"50 to 250 °C": "no growth of Ir, with solid C favoured", "275 to 650 °C": "unlimited growth, with solid C favoured"}}, "one_simulated_cycle": {"about": "Cycle 3 of rev-vdW-DF2's simulation at 275 °C, on each nm². Only the largest amounts are given.", "doses": [{"dose": "Ir(acac)(CO)2", "gases_given_off_less_taken_up": {"CO(g)": 6.0, "H2(g)": 5.5, "CO2(g)": 5.2, "Ir(acac)(CO)2(g)": -3.5, "H2O(g)": 0.23, "C2H2(g)": 0.1}, "left_after_its_purge": {"CH*": 3.8, "CH3C(C)O*": 2.9, "CH2C*": 0.17, "CHC*": 0.12}}, {"dose": "H2O", "gases_given_off_less_taken_up": {"H2(g)": 35, "H2O(g)": -28, "CO2(g)": 12, "CO(g)": 0.89}, "left_after_its_purge": {"O*": 5.4}}]}, "simulated_window_up_to_400_°C": {"rev-vdW-DF2": "250 to 300 °C", "r²SCAN+rVV10": "225 to 350 °C", "optB88-vdW": "225 to 325 °C", "RPBE": "none", "agreement": "The functionals disagree on whether there is one.", "rev-vdW-DF2, if every adsorbate crowds every other": "none", "what the precursor's own deposition leaves of each window if its carbon can also become graphite with no barrier": {"rev-vdW-DF2": "none", "r²SCAN+rVV10": "none", "optB88-vdW": "none"}, "caveat": "Within rev-vdW-DF2's window, a long dose of the precursor by itself favours solid C. It might go on decomposing on that solid, which the model can't show, so a real window may end far lower.", "solids_within_a_cycle": "At 275 °C rev-vdW-DF2 favours solid C after Ir(acac)(CO)2, by 1.16 eV an atom. The model keeps such atoms on top, for another dose to remove, so a real film may be less pure, or that solid.", "self-limited growth, without the window's other conditions": {"rev-vdW-DF2": "150 to 300 °C", "r²SCAN+rVV10": "150 to 350 °C", "optB88-vdW": "125 to 325 °C", "RPBE": "none"}}}